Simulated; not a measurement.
{"title": "A matched pair for the selective deposition of Ru: Ru(tmm)(CO)₃, with EtOH as the inhibitor, on Pt(111) and on SiO₂", "precursor": "Ru(tmm)(CO)₃ [tricarbonyl(trimethylenemethane)ruthenium]", "inhibitor": "EtOH [ethanol]", "co-reactant": "H₂ [hydrogen]", "series": ["Selective deposition: Ru(tmm)(CO)₃ [tricarbonyl(trimethylenemethane)ruthenium], after EtOH [ethanol], on two surfaces. The first is each member in turn, and the second is amorphous SiO₂ with 4.1 OH per nm²", "Selective deposition: Ru(tmm)(CO)₃ [tricarbonyl(trimethylenemethane)ruthenium], after each inhibitor, on two surfaces. The first is bare Pt(111), and the second is amorphous SiO₂ with 4.1 OH per nm²"], "method": "Plane-wave PAW DFT, on periodic slabs. Learned potentials quenched any glass and proposed the poses and paths, and r²SCAN+rVV10 refined the lowest, so it gives the structures, bond lengths and charges. The other functionals' energies are single points on those structures, with hybrids only where the slab has a gap. A lower pose or path may exist, and only a few sorts of first reaction were searched. On a layer those were up to three sorts at what is left of the surface, and one attack on the inhibitor.", "known_errors": "Such calculations failed our test of whether they predict a measured selectivity. A kinetic rule, which we fixed beforehand, turned their energies into a call of growth on one surface, on the other, or with no selectivity. It was right for 22 of 50 published cases (44%), where always saying “no selectivity” is right for 25. Of the 25 selective cases it got 6 and had 3 backwards, and it called 9 of the other 25 selective. Where all the functionals agreed it was right for 19 of 38. On 24 further cases it got 11, as does that same guess. This tests the slabs, the energies and that rule together, and says nothing of any one energy's accuracy. The simpler comparisons of rates that are given here weren't tested themselves, and neither they nor the methods' agreement should be read as a forecast of whether or where a film grows. Each surface is one small, ideal patch, which is taken to stay as it is. A rate is that of the most reactive site that was found, however scarce, so a face with few such sites can seem as reactive as one with many. Steps, grain boundaries, dirt, later reactions, the precursor's decomposition in the gas and the growth of nuclei are left out, so a ratio of first steps' rates isn't a film's selectivity. This method's transition states missed our check against measurements: r²SCAN+rVV10 put 18 of 19, mostly of small molecules on silicon and metals, lower against the gas than experiments do, and was off by 0.38 eV on average (76% of their mean size, or 3.7 decades in a rate at 250 °C), and rev-vdW-DF2 by 0.30 eV (59%). A second check judged r²SCAN+rVV10's mean errors by pass marks that we fixed beforehand. Its measurements are mostly of small molecules, and its desorptions mostly of weakly bound ones, near 200 K. The 55 free-energy barriers to desorption from metals were 22% off, mostly too high, which passes, but is no better than guessing one value for all (rev-vdW-DF2 was 30% off, mostly too low, and misses). Without Au and Ag r²SCAN+rVV10's error is 32%, which would miss. The 31 on bare oxides and graphite were 18% off, which passes (rev-vdW-DF2 was 29% off, and misses). The 20 prefactors of desorption were 1.5 decades off, mostly too high, which only just passes, but is no better than guessing one value for all. The 16 free-energy barriers to a first reaction on metals were 26% off, mostly too low, which misses (rev-vdW-DF2 was 26% off, mostly too low, and misses). The 14 free-energy barriers to a layer's decomposition on metals were 51% off, mostly too high, which misses, and is no better than guessing one value for all (rev-vdW-DF2 was 50% off, and misses). The worst was four times too high, in a perfect layer that left its fragments no free site, and 3 more layers gave no value. The 10 chances that a precursor reacts at a collision were 4.2 decades off, too high in 8, which misses, and is no better than guessing one value for all (rev-vdW-DF2 was 4.0 decades off, too high in 8, and misses). About half of those references are our estimates from the dose that saturates a face, whereas the calculation is for its best site. The 12 chances that H₂ or CH₄ reacts at a collision with a metal were 1.6 decades off, too high in 12, which passes (rev-vdW-DF2 was 1.0 decades off, too high in 10, and passes). The 43 full layers' densities were 27% off, which misses. On metals the outcome was right for 42 of 43 molecules that react on heating, and 18 of 27 that leave whole, which misses. Another 5 of its slowest cases hadn't ended. No rate was checked for a precursor of Mo, Ru or Hf, on a native oxide, or for any precursor on a layer. The SiO₂ slab isn't in its lowest form. The values here count from the slab as it was prepared, unless they say otherwise.", "definitions": "Energies are electronic ones, in eV, with no zero-point term. A binding energy, a top and a reaction energy count from the surface and the molecule apart, and are negative where they lie lower. A reaction's top is its highest saddle, or what stands in for one, and its products may lie higher still. Its barrier is that top above the whole molecule's bound state, as it's given. No barrier was searched between that state and the gas or a path's start, so the desorption barrier is taken as the binding's size. A reaction's values are those of the site where its path was followed, and its product may lie lower at another. A table of the fastest reaction's rates takes each method's own fastest at each temperature. But on a layer each reaction's way in from the gas was followed too, and gives the top where it's the harder step. A layer's loss counts from the intact layer, with any co-reactant apart. It's that of one of the better-held molecules, so a weaker one may go sooner, and the last ones later. A method that has no value for it is given r²SCAN+rVV10's in the fates. Those and the uptakes are a freshly dosed layer's, before any co-reactant. A star marks what is bound to the surface, and ·H a molecule or ligand that has taken up a hydrogen.", "rates": {"about": "Rates are by transition-state theory, from each named method's energies on r²SCAN+rVV10's structures, with a value for each temperature. The spread is the range of the methods' logarithms. rev-vdW-DF2 and optB88-vdW are close kin, so their agreement shows little. Gases are ideal, with their translation, rigid rotation, symmetry number and spin. Calculated vibrations are r²SCAN+rVV10's harmonic ones, of the whole molecule and of the surface's light atoms that it engages. A small imaginary one counts as real, and any under 50 cm⁻¹ is raised to that. Estimated vibrations come from a rule of ours, which turns a gas's rigid motions into soft vibrations and is fitted to calculated ones, so their prefactors are only typical ones. On 919 calculated states, most of them outside that fit, it misses the free energy's thermal part by 12% on average (about 13-fold in a rate at 280 °C), and by far more with bulky ligands, so it's shifted to match a like calculated state where there is one. For a bulky precursor that is bonded or reacting on an insulator's layer, that shift instead comes from fits of ours to how tightly its structure is held, made on about 4,000 calculated states. With each face left out in turn, they miss those states' thermal part by 5% on average (about threefold in a rate at 250 °C). They're less sure in the most crowded states, and at a top that is no saddle. On a conductor's layer the same fits are used, and are less sure, since they were made on insulators. They're corrected there by half of their mean miss on the clean face, for that precursor or else for others. Every site is taken to cover 0.2 nm², to match the calculated one, to ignore its neighbours and to trap each molecule that strikes it while it's empty. Desorption follows from that by detailed balance. “At once” marks a constant over kT/h, about 10¹³ s⁻¹, where this theory fails and no spread is given. A reaction's rate is how fast an unreacted site is converted for good, if that were its only reaction. A product can fall back until its by-product leaves, or until a further step uses it up, which is assumed to take a second. Only the time that a site spends unreacted is counted, so a rate can exceed that step's. A layer's group that leaves as a molecule counts as lost only once it's in the gas. An H atom that splits off an arriving molecule on a metal is assumed not to return. The rate includes the wait for a molecule, so it can't exceed the collisions, and methods that all reach that limit may still differ on the barrier. Tunnelling, other conformers and a weakly bound molecule's free gliding are left out, so the spread isn't the whole error. These are single steps on an ideal face, and not rates of growth.", "celsius": [150, 250, 350], "pressures_Pa": {"precursor": 10, "inhibitor": 100, "co-reactant": 100}}, "surfaces": {"Pt(111)": {"is": "bare Pt(111)", "work_function_eV": {"r²SCAN+rVV10": 5.82}}, "SiO₂": {"is": "amorphous SiO₂ with 4.1 OH per nm²", "note": "This is one patch of 1.5 nm² of one glass, whose sites differ from each other and from other patches'. It has strained small rings, and hollows about 5 Å deep.", "its_form_here": "These are the values of another form of the surface, 0.02 eV below the prepared one in r²SCAN+rVV10, to which it relaxed once a molecule was taken off.", "slab's_band_edges_from_the_vacuum_eV": {"r²SCAN+rVV10": {"highest_filled": -7.92, "lowest_empty": -1.73}, "HSE06-D3(BJ)": {"highest_filled": -8.86, "lowest_empty": -1.55}}}}, "precursor_on_the_clean_surfaces": {"Pt(111)": {"cell": "1.07 nm², 64 atoms before the gas, 3×3 k-points and 570 eV", "doubts": ["Some of these results are doubtful; see the notes after them."], "whole_molecule": {"held_by": "4 bonds between its C and the face's Pt and 4 bonds between its Ru and the face's Pt", "shortest_distances_Å": {"its C to the face's Pt": 2.03, "its Ru to the face's Pt": 2.57}, "its_most_stretched_bond": "Ru–C, by 75%", "bader_charge_of_the_bound_molecule_e": 0.16, "binding_energy_eV": {"r²SCAN+rVV10": -3.96, "rev-vdW-DF2": -3.3, "optB88-vdW": -3.35, "spread": "0.66 eV (17%)"}, "vibrations": "calculated", "desorption": {"log10_prefactor_per_second_at_250_C": 19.2, "log10_rate_constant_per_second": {"r²SCAN+rVV10": [-27.4, -18.4, -12.4], "rev-vdW-DF2": [-19.5, -12.0, -7.0], "optB88-vdW": [-20.0, -12.5, -7.4], "spread": [7.9, 6.4, 5.4]}}}, "fastest_reaction_by_r²SCAN+rVV10_at_250_C": {"equation": "Ru(tmm)(CO)₃ → C₇H₅O₃Ru* + H*, by C–H scission", "doubts": ["Some of these results are doubtful; see the notes after them."], "sort": "scission of one of its C–H bonds", "lengths_at_its_top_Å": {"C–H, parting": 1.53}, "bader_charge_of_the_gas's_atoms_at_its_end_e": 0.03, "barrier_eV": {"r²SCAN+rVV10": 0.94, "rev-vdW-DF2": 0.97, "optB88-vdW": 1.14, "spread": "0.20 eV (21%)"}, "top_eV": {"r²SCAN+rVV10": -3.03, "rev-vdW-DF2": -2.33, "optB88-vdW": -2.21, "spread": "0.82 eV (27%)"}, "reaction_energy_eV": {"r²SCAN+rVV10": -3.61, "rev-vdW-DF2": -2.88, "optB88-vdW": -2.78, "spread": "0.83 eV (23%)"}, "vibrations": "calculated and estimated", "log10_prefactor_per_second_at_250_C": 13.4, "notes_on_the_results": {"doubts": ["By r²SCAN+rVV10 at 250 °C its H could return within a second, so its rate holds only if that H is carried off."]}}, "log10_rate_of_the_fastest_reaction_per_site_per_second": {"r²SCAN+rVV10": [3.0, 4.1, 4.1], "rev-vdW-DF2": [2.6, 4.0, 4.1], "optB88-vdW": [0.6, 3.1, 4.0], "spread": [2.4, 1.0, 0.1]}, "other_reactions": [{"equation": "Ru(tmm)(CO)₃ → Ru(tmm)(CO)₂* + CO*", "doubts": ["Some of these results are doubtful; see the notes after them."], "r²SCAN+rVV10": {"reaction_energy_eV": -3.88}, "notes_on_the_results": {"doubts": ["At 250 °C its product mostly falls back.", "Its reaction energy is that of a lower form of the product, to which no way was calculated."]}}], "notes_on_the_results": {"doubts": ["The bound molecule has a bond far longer than in the gas (Ru–C, by 75%), so it's only loosely called whole. Its binding, and the barriers that count from it, are those of a molecule that has already opened or partly come apart.", "The program warned of the electronic state or energy of the bound molecule (unconfirmed nonmagnetic state)."]}}, "SiO₂": {"cell": "1.45 nm², 101 atoms before the gas, 1×1 k-points and 540 eV", "whole_molecule": {"held_by": "1 hydrogen bond between its O and the face's H", "shortest_distances_Å": {"its O to the face's H": 2.04}, "bader_charge_of_the_bound_molecule_e": 0.04, "binding_energy_eV": {"r²SCAN+rVV10": -0.86, "rev-vdW-DF2": -0.73, "optB88-vdW": -1.06, "HSE06-D3(BJ)": -0.93, "ωB97M-V": -0.89, "spread": "0.33 eV (38%)"}, "vibrations": "calculated", "desorption": {"log10_prefactor_per_second_at_250_C": 17.6, "log10_rate_constant_per_second": {"r²SCAN+rVV10": [8.8, 10.5, 11.6], "rev-vdW-DF2": [10.3, 11.7, 12.7], "optB88-vdW": [6.3, 8.5, 9.9], "HSE06-D3(BJ)": [7.9, 9.8, 11.0], "ωB97M-V": [8.4, 10.2, 11.4], "spread": [4.0, 3.2, 2.8]}}}, "fastest_reaction_by_r²SCAN+rVV10_at_250_C": {"equation": "O–H* + Ru(tmm)(CO)₃ → O–Ru(CO)₃(tmm·H)*", "doubts": ["Some of these results are doubtful; see the notes after them."], "sort": "addition of the face's O–H to its tmm ligand and its Ru", "lengths_at_its_top_Å": {"O–H, parting": 1.51, "H–C, forming": 1.3, "Ru–O, forming": 3.41}, "bader_charge_of_the_gas's_atoms_at_its_end_e": 0.73, "barrier_eV": {"r²SCAN+rVV10": 1.03, "rev-vdW-DF2": 0.96, "optB88-vdW": 0.96, "HSE06-D3(BJ)": 1.05, "ωB97M-V": 1.02, "spread": "0.09 eV (9%)"}, "top_eV": {"r²SCAN+rVV10": 0.17, "rev-vdW-DF2": 0.24, "optB88-vdW": -0.1, "HSE06-D3(BJ)": 0.12, "ωB97M-V": 0.13, "spread": "0.34 eV (200%)"}, "reaction_energy_eV": {"r²SCAN+rVV10": -1.23, "rev-vdW-DF2": -1.05, "optB88-vdW": -1.39, "HSE06-D3(BJ)": -1.19, "ωB97M-V": -1.33, "spread": "0.34 eV (28%)"}, "vibrations": "calculated", "log10_prefactor_per_second_at_250_C": 12.0, "notes_on_the_results": {"doubts": ["By r²SCAN+rVV10 at 250 °C its product mostly falls back, so its rate rests on the assumed further step, and would be higher if that is quicker.", "Its reaction energy is that of a lower form of the product, to which no way was calculated."]}}, "log10_rate_of_the_fastest_reaction_per_site_per_second": {"r²SCAN+rVV10": [-3.4, -3.8, -5.5], "rev-vdW-DF2": [-4.3, -5.5, -6.9], "optB88-vdW": [-0.3, -2.2, -4.2], "HSE06-D3(BJ)": [-2.8, -4.1, -5.8], "ωB97M-V": [-3.0, -3.0, -4.6], "spread": [4.0, 3.3, 2.7]}, "other_reactions": [{"equation": "Ru(tmm)(CO)₃ → Ru(tmm)(CO)₂* + CO", "doubts": ["Some of these results are doubtful; see the notes after them."], "r²SCAN+rVV10": {"reaction_energy_with_the_by_product_in_the_gas_eV": 0.93}, "notes_on_the_results": {"doubts": ["Its saddle is very loose, or another motion's."]}}]}}, "inhibitor_on_the_clean_surfaces": {"Pt(111)": {"cell": "1.07 nm², 64 atoms before the gas, 3×3 k-points and 570 eV", "doubts": ["Some of these results are doubtful; see the notes after them."], "whole_molecule": {"held_by": "1 bond between its O and the face's Pt", "shortest_distances_Å": {"its O to the face's Pt": 2.28}, "bader_charge_of_the_bound_molecule_e": 0.11, "binding_energy_eV": {"r²SCAN+rVV10": -0.83, "rev-vdW-DF2": -0.64, "optB88-vdW": -0.7, "spread": "0.19 eV (23%)"}, "vibrations": "calculated", "desorption": {"log10_prefactor_per_second_at_250_C": 16.4, "log10_rate_constant_per_second": {"r²SCAN+rVV10": [7.5, 9.3, 10.4], "rev-vdW-DF2": [9.8, 11.1, 11.9], "optB88-vdW": [9.1, 10.5, 11.5], "spread": [2.3, 1.8, 1.5]}}}, "fastest_reaction_by_r²SCAN+rVV10_at_250_C": {"equation": "EtOH → C₂H₅O* + H*, by C–H scission", "doubts": ["Some of these results are doubtful; see the notes after them."], "sort": "scission of one of its C–H bonds", "lengths_at_its_top_Å": {"C–H, parting": 1.54}, "bader_charge_of_the_gas's_atoms_at_its_end_e": 0.1, "barrier_eV": {"r²SCAN+rVV10": 0.58, "rev-vdW-DF2": 0.58, "optB88-vdW": 0.66, "spread": "0.08 eV (14%)"}, "vibrations": "calculated", "log10_prefactor_per_second_at_250_C": 13.2, "notes_on_the_results": {"doubts": ["By r²SCAN+rVV10 at 250 °C its H could return within a second, so its rate holds only if that H is carried off.", "Its reaction energy is that of a lower form of the product, to which no way was calculated."]}}, "log10_rate_of_the_fastest_reaction_per_site_per_second": {"r²SCAN+rVV10": [5.4, 4.9, 4.6], "rev-vdW-DF2": [3.5, 3.2, 3.1], "optB88-vdW": [3.2, 3.0, 2.9], "spread": [2.2, 1.9, 1.7]}, "other_reactions": [{"equation": "EtOH → OEt* + H*, by O–H scission", "doubts": ["Some of these results are doubtful; see the notes after them."], "notes_on_the_results": {"doubts": ["Its reaction energy is that of a lower form of the product, to which no way was calculated."]}}], "notes_on_the_results": {"doubts": ["The program warned of the electronic state or energy of the bound molecule (unconfirmed nonmagnetic state)."]}}, "SiO₂": {"cell": "1.45 nm², 101 atoms before the gas, 1×1 k-points and 540 eV", "whole_molecule": {"held_by": "1 hydrogen bond between its O and the face's H and 1 hydrogen bond between its H and the face's O", "shortest_distances_Å": {"its O to the face's H": 1.59, "its H to the face's O": 1.91}, "bader_charge_of_the_bound_molecule_e": 0.04, "binding_energy_eV": {"r²SCAN+rVV10": -1.0, "rev-vdW-DF2": -0.98, "optB88-vdW": -1.11, "HSE06-D3(BJ)": -1.01, "ωB97M-V": -0.96, "spread": "0.15 eV (15%)"}, "vibrations": "calculated", "desorption": {"log10_prefactor_per_second_at_250_C": 17.0, "log10_rate_constant_per_second": {"r²SCAN+rVV10": [6.3, 8.3, 9.7], "rev-vdW-DF2": [6.5, 8.5, 9.9], "optB88-vdW": [5.0, 7.3, 8.8], "HSE06-D3(BJ)": [6.1, 8.2, 9.6], "ωB97M-V": [6.7, 8.7, 10.0], "spread": [1.7, 1.4, 1.2]}}}, "fastest_reaction_by_r²SCAN+rVV10_at_250_C": {"equation": "OH* + EtOH → OEt* + H₂O", "doubts": ["Some of these results are doubtful; see the notes after them."], "sort": "condensation of its O–H with the face's O–H group", "lengths_at_its_top_Å": {"O–H, parting": 1.16, "Si–O, forming": 1.79, "H–O, forming": 1.18}, "barrier_eV": {"r²SCAN+rVV10": 1.32, "rev-vdW-DF2": 1.33, "optB88-vdW": 1.42, "HSE06-D3(BJ)": 1.5, "ωB97M-V": 1.47, "spread": "0.18 eV (14%)"}, "reaction_energy_with_the_by_product_in_the_gas_eV": {"r²SCAN+rVV10": -0.16, "rev-vdW-DF2": -0.16, "optB88-vdW": -0.21, "HSE06-D3(BJ)": -0.16, "ωB97M-V": -0.19, "spread": "0.05 eV (31%)"}, "desorption_barrier_of_the_by_product_eV": "The products lie under 0.1 eV higher apart than where the path ended, which may be a strained state.", "vibrations": "calculated", "log10_prefactor_per_second_at_250_C": 11.5, "notes_on_the_results": {"doubts": ["A stretch of its way has no located saddle, and a higher one may lie there.", "One of its bonds parts where no saddle was located, so its saddle is that of another stage."]}}, "log10_rate_of_the_fastest_reaction_per_site_per_second": {"r²SCAN+rVV10": [-3.2, -2.5, -2.2], "rev-vdW-DF2": [-3.6, -2.9, -2.5], "optB88-vdW": [-3.5, -2.5, -2.1], "HSE06-D3(BJ)": [-4.0, -4.3, -3.6], "ωB97M-V": [-4.3, -4.2, -3.7], "spread": [1.1, 1.8, 1.6]}, "other_reactions": [{"equation": "EtOH → OEt* + H*, by O–H scission, opening one of the face's Si–O bonds", "notes_on_the_results": {"doubts": ["At 250 °C its product mostly falls back.", "A path with a saddle 0.37 eV lower was passed over, for its poorer product or its other stages."]}}]}}, "inhibitor_layers": {"Pt(111)": {"form": "a layer of C₂H₅O from EtOH, held by C–Pt bonds (EtOH → C₂H₅O* + ½ H₂)", "molecules_in_the_cell": 7, "molecules_per_nm2": 4.2, "height_Å": 4.1, "bonds_to_the_face": {"C–Pt": {"for_each_molecule": 1.0, "mean_Å": 2.08}}, "share_of_the_face_hidden_from_above": 0.84, "widest_opening_from_above_Å": 1.6, "widest_opening_with_one_missing_Å": 3.1, "energy_of_adding_the_first_eV": {"r²SCAN+rVV10": -0.68, "rev-vdW-DF2": -0.52, "optB88-vdW": -0.56, "spread": "0.16 eV (24%)"}, "loss_by_heat": {"equation": "C₂H₅O* → C₂H₄O + H*", "doubts": ["Some of these results are doubtful; see the notes after them."], "top_eV": {"r²SCAN+rVV10": 1.02, "rev-vdW-DF2": 0.94, "optB88-vdW": 0.95, "spread": "0.08 eV (8%)"}, "reaction_energy_with_the_by_product_in_the_gas_eV": {"r²SCAN+rVV10": 1.5, "rev-vdW-DF2": 1.33, "optB88-vdW": 1.42, "spread": "0.17 eV (11%)"}, "vibrations": "calculated", "log10_rate_per_molecule_per_second": {"r²SCAN+rVV10": [1.6, 4.5, 6.2], "rev-vdW-DF2": [3.5, 5.7, 7.0], "optB88-vdW": [2.6, 5.2, 6.8], "spread": [1.9, 1.2, 0.8]}, "notes_on_the_results": {"doubts": ["The layer is crowded, in that its weakest molecule gains up to 0.3 eV less than a lone one in r²SCAN+rVV10. Any one molecule's loss can relieve that, so a fast loss may only thin the layer."]}}, "loss_by_H₂": {"equation": "C₂H₅O* + H₂ → EtOH + H*", "doubts": ["Some of these results are doubtful; see the notes after them."], "top_eV": {"rev-vdW-DF2": 0.28, "optB88-vdW": 0.29}, "reaction_energy_with_the_by_product_in_the_gas_eV": {"r²SCAN+rVV10": 0.05, "rev-vdW-DF2": 0.03, "optB88-vdW": 0.15, "spread": "0.12 eV"}, "vibrations": "calculated", "log10_rate_per_molecule_per_second": {"rev-vdW-DF2": [-0.1], "optB88-vdW": [-0.2, 0.6, 1.2]}, "notes_on_the_results": {"doubts": ["Its saddle is very loose, or another motion's.", "The layer is crowded, in that its weakest molecule gains up to 0.3 eV less than a lone one in r²SCAN+rVV10. Any one molecule's loss can relieve that, so a fast loss may only thin the layer."]}}}, "SiO₂": {"form": "a layer of C₂H₅O from EtOH, held by O–Si bonds, in place of some of the face's OH (EtOH + OH* → C₂H₅O* + H₂O)", "molecules_in_the_cell": 5, "molecules_per_nm2": 3.4, "height_Å": 2.1, "bonds_to_the_face": {"O–Si": {"for_each_molecule": 1.0, "mean_Å": 1.61}}, "hydrogen_bonds": {"the face's O–H to its O": {"for_each_molecule": 0.2, "mean_Å": 2.04}}, "share_of_the_face_hidden_from_above": 0.62, "widest_opening_from_above_Å": 4.2, "widest_opening_with_one_missing_Å": 4.8, "face's_protons_left_in_the_cell": {"O–H": 1}, "energy_of_adding_the_first_eV": {"r²SCAN+rVV10": -0.2, "rev-vdW-DF2": -0.21, "optB88-vdW": -0.29, "HSE06-D3(BJ)": -0.23, "ωB97M-V": -0.24, "spread": "0.09 eV (45%)"}, "loss_by_heat": {"equation": "C₂H₅O* + H* → EtOH", "doubts": ["Some of these results are doubtful; see the notes after them."], "top_eV": {"rev-vdW-DF2": 1.51, "optB88-vdW": 1.58, "HSE06-D3(BJ)": 1.62, "ωB97M-V": 1.69}, "reaction_energy_with_the_by_product_in_the_gas_eV": {"r²SCAN+rVV10": 2.22, "rev-vdW-DF2": 2.04, "optB88-vdW": 2.22, "HSE06-D3(BJ)": 2.13, "ωB97M-V": 2.23, "spread": "0.19 eV (9%)"}, "vibrations": "calculated", "log10_rate_per_molecule_per_second": {"r²SCAN+rVV10": [-8.2, -3.4, -0.4], "rev-vdW-DF2": [-6.0, -1.8, 0.8], "optB88-vdW": [-8.2, -3.4, -0.2], "HSE06-D3(BJ)": [-7.1, -2.7, 0.0], "ωB97M-V": [-8.3, -3.6, -0.7], "spread": [2.3, 1.8, 1.5]}, "notes_on_the_results": {"doubts": ["Another proposed path, which might be lower, came to nothing in DFT.", "The step C₂H₅O* + H* → EtOH uses up a cell's 1 remaining acidic H, so by itself it can take at most 1 of its 5 molecules, and only thins the layer."]}}, "loss_by_H₂": {"equation": "C₂H₅O* + H₂ → EtOH + H*", "doubts": ["Some of these results are doubtful; see the notes after them."], "top_eV": {"r²SCAN+rVV10": 2.14, "rev-vdW-DF2": 2.09, "optB88-vdW": 2.14, "HSE06-D3(BJ)": 2.12, "ωB97M-V": 2.24, "spread": "0.15 eV (7%)"}, "reaction_energy_with_the_by_product_in_the_gas_eV": {"r²SCAN+rVV10": 1.33, "rev-vdW-DF2": 1.22, "optB88-vdW": 1.37, "HSE06-D3(BJ)": 1.21, "ωB97M-V": 1.31, "spread": "0.16 eV (12%)"}, "vibrations": "calculated", "log10_rate_per_molecule_per_second": {"r²SCAN+rVV10": [-22.4, -17.4, -14.0], "rev-vdW-DF2": [-21.8, -16.9, -13.6], "optB88-vdW": [-22.5, -17.4, -14.0], "HSE06-D3(BJ)": [-22.2, -17.2, -13.8], "ωB97M-V": [-23.6, -18.4, -14.8], "spread": [1.8, 1.5, 1.2]}, "notes_on_the_results": {"doubts": ["One of its bonds parts where no saddle was located, so its saddle is that of another stage."]}}, "notes_on_the_results": {"doubts": ["By r²SCAN+rVV10 this form wouldn't be taken up in 100 s at 100 Pa and then stay for a second, between 100 and 300 °C, so the layer may not form."]}}}, "precursor_on_a_full_layer": {"Pt(111)": {"note": "These take the layer as given, though r²SCAN+rVV10 doesn't show it to stay at 150 or 250 or 350 °C.", "cell": "1.67 nm², with 156 atoms in the slab and its layer, 2×2 k-points and a cutoff of 570 eV", "whole_molecule": {"held_by": "hydrogen bonding of its O to an inhibitor's H", "shortest_distances_Å": {"its O to an inhibitor's H": 2.16}, "height_of_its_Ru_above_the_undisturbed_layer's_highest_heavy_atom_Å": 3.2, "bader_charge_of_the_bound_molecule_e": -0.01, "binding_energy_eV": {"r²SCAN+rVV10": -0.52, "rev-vdW-DF2": -0.38, "optB88-vdW": -0.58, "spread": "0.20 eV (38%)"}, "vibrations": "estimated", "desorption": {"log10_rate_constant_per_second": {"r²SCAN+rVV10": [12.7, "at once", "at once"], "rev-vdW-DF2": ["at once", "at once", "at once"], "optB88-vdW": [11.9, 13.0, "at once"]}}}, "fastest_reaction_by_r²SCAN+rVV10_at_250_C": {"equation": "[C₂H₅O]* + Ru(tmm)(CO)₃ → [C₂H₅O]Ru(tmm)(CO)₂* + CO, where the inhibitor's group is in square brackets", "doubts": ["Some of these results are doubtful; see the notes after them."], "sort": "an attack at a lone pair of the inhibitor's O", "lengths_at_its_top_Å": {"Ru–C, parting": 2.73, "Ru–O, forming": 2.71}, "barrier_eV": {"r²SCAN+rVV10": 1.69, "rev-vdW-DF2": 1.67, "optB88-vdW": 1.58, "spread": "0.11 eV (7%)"}, "top_eV": {"r²SCAN+rVV10": 1.17, "rev-vdW-DF2": 1.29, "optB88-vdW": 1.0, "spread": "0.29 eV (25%)"}, "reaction_energy_with_the_by_product_in_the_gas_eV": {"r²SCAN+rVV10": 1.1, "rev-vdW-DF2": 1.2, "optB88-vdW": 0.98, "spread": "0.22 eV (20%)"}, "desorption_barrier_of_the_by_product_eV": {"r²SCAN+rVV10": 0.24, "rev-vdW-DF2": 0.19, "optB88-vdW": 0.27, "spread": "0.08 eV (33%)"}, "vibrations": "estimated", "log10_prefactor_per_second_at_250_C": 12.6, "notes_on_the_results": {"doubts": ["Its saddle wasn't followed down to the reactants and the products.", "The search met a form of the layer that lies 0.23 eV below the one that it was given, and its energies count from that."]}}, "log10_rate_of_the_fastest_reaction_per_site_per_second": {"r²SCAN+rVV10": [-15.4, -12.7, -10.8], "rev-vdW-DF2": [-16.8, -13.8, -11.8], "optB88-vdW": [-13.4, -11.0, -9.4], "spread": [3.4, 2.8, 2.4]}, "other_reactions": [{"equation": "Ru(tmm)(CO)₃ → C₇H₅O₃Ru* + H*, by C–H scission", "r²SCAN+rVV10": {"top_eV": 1.31, "reaction_energy_eV": 0.73}, "notes_on_the_results": {"doubts": ["The search met a form of the layer that lies 0.23 eV below the one that it was given, and its energies count from that."]}}], "notes_on_the_results": {"doubts": ["The search met a form of the layer that lies 0.23 eV below the one that it was given, and its energies count from that."]}}, "SiO₂": "It wasn't calculated, since this layer isn't shown to stay at any of these temperatures, by any of the methods."}, "precursor_on_a_layer_with_one_molecule_missing": {"Pt(111)": {"note": "These take the layer as given, though r²SCAN+rVV10 doesn't show it to stay at 150 or 250 or 350 °C.", "cell": "1.67 nm², with 148 atoms in the slab and its layer, 2×2 k-points and a cutoff of 570 eV", "whole_molecule": {"held_by": "no bond or hydrogen bond, going by distances", "shortest_distances_Å": {"its C to the face's Pt": 3.16}, "height_of_its_Ru_above_the_undisturbed_layer's_highest_heavy_atom_Å": 2.3, "bader_charge_of_the_bound_molecule_e": 0.01, "binding_energy_eV": {"r²SCAN+rVV10": -0.78, "rev-vdW-DF2": -0.56, "optB88-vdW": -0.79, "spread": "0.23 eV (29%)"}, "vibrations": "estimated", "desorption": {"log10_prefactor_per_second_at_250_C": 17.6, "log10_rate_constant_per_second": {"r²SCAN+rVV10": [9.6, 11.1, 12.1], "rev-vdW-DF2": [12.2, "at once", "at once"], "optB88-vdW": [9.4, 11.0, 12.0], "spread": [2.8, null, null]}}}, "fastest_reaction_by_r²SCAN+rVV10_at_250_C": {"equation": "Ru(tmm)(CO)₃ → C₇H₅O₃Ru* + H*, by C–H scission", "doubts": ["Some of these results are doubtful; see the notes after them."], "sort": "scission of one of its C–H bonds", "lengths_at_its_top_Å": {"C–H, parting": 1.53}, "barrier_eV": {"r²SCAN+rVV10": 1.16, "rev-vdW-DF2": 1.29, "optB88-vdW": 1.41, "spread": "0.25 eV (22%)"}, "top_eV": {"r²SCAN+rVV10": 0.37, "rev-vdW-DF2": 0.73, "optB88-vdW": 0.62, "spread": "0.36 eV (97%)"}, "reaction_energy_eV": {"r²SCAN+rVV10": -0.12, "rev-vdW-DF2": 0.29, "optB88-vdW": 0.18, "spread": "0.41 eV (342%)"}, "vibrations": "estimated", "log10_prefactor_per_second_at_250_C": 11.6, "notes_on_the_results": {"doubts": ["By r²SCAN+rVV10 at 250 °C its H could return within a second, so its rate holds only if that H is carried off."]}}, "log10_rate_of_the_fastest_reaction_per_site_per_second": {"r²SCAN+rVV10": [-5.6, -5.0, -4.5], "rev-vdW-DF2": [-9.9, -8.4, -7.3], "optB88-vdW": [-8.6, -7.3, -6.5], "spread": [4.3, 3.4, 2.8]}, "other_reactions": [{"equation": "[C₂H₅O]* + Ru(tmm)(CO)₃ → [C₂H₅O]Ru(tmm)(CO)₂* + CO, where the inhibitor's group is in square brackets", "r²SCAN+rVV10": {"top_eV": 0.93, "reaction_energy_with_the_by_product_in_the_gas_eV": 0.67}}]}, "SiO₂": "It wasn't calculated, since this layer isn't shown to stay at any of these temperatures, by any of the methods."}, "comparison": {"about": "These are calculated steps on ideal slabs, and no forecast of whether or where a film grows, even where the methods agree. A rule that we built on such steps called 22 of 50 published cases of selective deposition rightly (44%), where always saying “no selectivity” gets 25. What follows comes from the same states as the rates above. The precursor's uptake is how often an empty site gains it for at least a second. Where the bound molecule stays that long, every collision is assumed to count, less any that a calculated saddle before that state turns back. Otherwise it's the collisions times the chance of its likeliest reaction that leaves its central atom there. It has a range where a product can fall back or carry that atom off, or where the whole molecule, if it ignored its neighbours, would fill most sites but leaves within a second, as the further step that uses that state up takes a second or no time. Where r²SCAN+rVV10 has a by-product leave within that second, its calculated exit is the further step, and gives no range. By our own criterion the inhibitor stays where a lone molecule takes the layer's form within 100 s at 100 Pa, and then can't return to the gas within a second. A form that loses an H to a metal, or an acidic one to a bare metallic nitride's N or a metal's adsorbed O (whose hop to the metal is assumed), stays instead unless it's over 0.2 eV uphill in free energy, with that H adsorbed or gone as H₂ at 0.1 Pa, and always where we lack the H's energy. The layer is then taken to be complete, unless heat removes one of its molecules, or takes one over the top of a scission on a metal (other than a β hydrogen's), within a second, which may only thin it, and the precursor then has no rate. Nor has it where a form that wouldn't last crosses such a top, or loses one of two fragments other than H, sooner than it returns to the gas. Otherwise, where no form stays the surface is taken to be clean, though a few molecules may still break there, and where only another form does, whose layer wasn't calculated, the precursor has no rate. A layer is full by our own cut-off on what a further molecule gains, and a missing molecule's site is as it was before the inhibitor came. Further bonds, cross-links and reactions of a molecule's leftover ligands are left out, and only a few sorts of loss were searched. A form that has given off a by-product is assumed not to return, though on a hydroxylated oxide it might, by taking a neighbouring OH's proton.", "the_inhibitor's_fate": {"Pt(111)": {"r²SCAN+rVV10": ["thins or decomposes", "thins or decomposes", "thins or decomposes"], "rev-vdW-DF2": ["thins or decomposes", "thins or decomposes", "thins or decomposes"], "optB88-vdW": ["thins or decomposes", "thins or decomposes", "thins or decomposes"]}, "SiO₂": {"r²SCAN+rVV10": ["reacts too slowly to stay", "reacts too slowly to stay", "reacts too slowly to stay"], "rev-vdW-DF2": ["reacts too slowly to stay", "reacts too slowly to stay", "reacts too slowly to stay"], "optB88-vdW": ["reacts too slowly to stay", "reacts too slowly to stay", "reacts too slowly to stay"], "HSE06-D3(BJ)": ["reacts too slowly to stay", "reacts too slowly to stay", "reacts too slowly to stay"], "ωB97M-V": ["reacts too slowly to stay", "reacts too slowly to stay", "reacts too slowly to stay"]}}, "log10_of_the_precursor's_uptake_on_Pt(111)_over_that_on_SiO₂": {"without the inhibitor": {"r²SCAN+rVV10": [7.6, 8.0, "7.0 to 9.6"], "rev-vdW-DF2": [8.5, "7.9 to 9.6", "7.5 to 11.0"], "optB88-vdW": [4.5, "4.7 to 6.4", "4.8 to 8.3"], "spread": [4.0, 3.3, 2.7]}}, "at_250_C": {"without the inhibitor": "By r²SCAN+rVV10, on Pt(111) the precursor binds by 4.0 eV and stays, and is assumed to be taken up at every collision, which is an upper limit, as any barrier on its way in is left out. On Pt(111) its bound state already has a bond far longer than in the gas, and so is partly reacted. On SiO₂ the precursor is taken up by reacting (O–H* + Ru(tmm)(CO)₃ → O–Ru(CO)₃(tmm·H)*), at about 10^-4 s⁻¹. Its calculated uptake is at least tenfold faster on Pt(111) by all 3 methods."}}, "run_times": {"about": "Measured hours of all the calculations that this pair draws on, most of which other records share. A card is a GPU.", "programs": ["dft", "dft", "PET-MAD-S 1.6.0", "dft-python", "simple-dftd3 1.7"], "r²SCAN+rVV10": {"core_hours": 2632.78}, "rev-vdW-DF2": {"core_hours": 441.08}, "optB88-vdW": {"core_hours": 477.84}, "HSE06-D3(BJ)": {"core_hours": 1.59, "card_hours": 0.15}, "ωB97M-V": {"core_hours": 5.57, "card_hours": 0.31}, "searches, and other runs": {"core_hours": 1023.13, "card_hours": 0.28}}}